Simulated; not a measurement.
{"film": "NbSi2", "face": "NbSi₂(10-12)", "precursor": "Nb(N(CH3)2)5", "co_reactants": ["SiHCl3", "H2"], "about": "A calculated cycle of thermal atomic layer deposition (ALD), in growth on one face of the film itself, so it says nothing of nucleation on another material. Its values are calculated, and use a measurement only where they say so. The precursor and the process may never have been tried, and volatility wasn't calculated. * marks an adsorbed species, (g) a gas and (s) a solid. Formulas show which atoms are joined, and no multiple bonds.", "caveat": "In rev-vdW-DF2's tests of this slab with Cl, CO and an adatom, a finer k-mesh than the energies' moved an energy of adsorption by up to 0.006 eV (0.5%), a wider cell (where the site was the same) by 0.01 eV (1.0%), and more held layers by 0.03 eV (2.5%), where the percentages are of those energies' mean size.", "series": ["Thermal ALD on NbSi₂(10-12) with SiHCl3 and then H2, in which the metal's precursor changes", "Thermal ALD on NbSi₂(10-12) from Nb(N(CH3)2)5, in which the co-reactant changes", "Thermal ALD from Nb(N(CH3)2)5 and SiHCl3 and then H2, in which the film or its face changes"], "conditions": "Nb(N(CH3)2)5 at 10 Pa for 2 s, then SiHCl3 at 100 Pa for 10 s, then H2 at 100 Pa for 10 s, each followed by 5 s in vacuum.", "method": {"slab": "The slab was cut from the crystal at rev-vdW-DF2's lattice (a = 4.810, c = 6.607 Å), and is 7.6 Å thick, with its lowest 52% of atoms held and Si outermost. In rev-vdW-DF2 it had the lowest surface energy, by only 1 to 3%, of 24 endings of 6 low-index faces that aren't polar, each in its smallest cell, at chemical potentials midway between those of the film's equilibria with its two neighbouring solids.", "dft": "Plane-wave PAW DFT in our DFT code. Each adsorbed fragment and each step was calculated alone on a slab about 11 to 14 Å wide. Learned potentials proposed poses and paths, and rev-vdW-DF2 gave the structures and the adsorbates' harmonic vibrations. r²SCAN+rVV10, optB88-vdW and RPBE are single points on those. optB88-vdW is close kin to rev-vdW-DF2, so their agreement shows little. RPBE has no dispersion, and can leave a molecule unbound on those structures, which acts as a false barrier to its landing, so its kinetics means little for bulky precursors.", "network": "The steps were listed by rule: the loss of each ligand, the scissions of small fragments, chosen transfers of H and of ligands, and the ways to volatile products. A step outside that list may be faster. A metal complex or silane that any of our cycles doses is taken only in the pose in which it lands, even where a step makes it on the face. Some have a form that is lower by 0.2 to about 2 eV, so such a step can be far too slow. A larger ligand breaks down only by the one or two routes that a rough search with the learned potential PET-MAD found easiest, and takes H in one order. That choice matters: for one Ru precursor, adding other cycles' carbon fragments cut the growth 7 to 600 times, and the precursor's own deposition thousands of times.", "rates": "Harmonic transition-state theory, on the adsorbates' own modes less a saddle's lowest, with those under 50 cm⁻¹ raised to that, and ideal gases with their full entropy. There's no tunnelling, and equivalent paths count once. Diffusion and a molecule's landing in its adsorbed state are assumed to have no barrier. An atom joins or leaves a solid, with no barrier, as a bare adatom. On a flat face a lone one usually lies well above the solid, so the last ligand may leave more easily at a real step or island. A metal atom can also do so with one of the face's O, as at a kink, and in a further run with one halogen. Either can give etching, which may or may not be real. Where DFT's layers of a compound film's own elements, or of Al or Zn, gather into islands, atoms also pass straight between those and the solids, which can speed etching as well as growth, though a step's values are a lone adatom's. Other atoms first have to leave theirs.", "simulation": "Our own mean-field rate equations, with 15 sites a nm² and nothing fitted to measurements, ran from the clean face for up to 100 cycles. Residues can go on building up for thousands, so even a growth that isn't marked as still changing may later fall, or stop. By-products never return, one with a metal, Si or B but no C or H leaves no faster than its vapour pressure in that functional allows (where it isn't also a reactant, and the calculated solids and 100 Pa of O2 can make it up; RPBE's is often many powers of ten above the others', and can give false etching), and the face keeps its structure. In a cycle, residues stay on top and block the face, and a solid that their chemical potentials favour is only noted. The precursor was also run by itself, on the steps that all its cycles on this face share, and once more with its metal's carbides, nitrides, oxides and phosphides free to grow and one atomic layer of the film within reach. Any carbon of its own can also become graphite, with no barrier, in a third such run, and in no other. In those three its own O, and its N except on a nitride, are crowded as its other fragments are. No other solid has a surface of its own, so the model can miss the growth of an oxide that ends a real window. The cycles ended sooner only where they repeated exactly, or were very slow to integrate. Any others are marked as still changing if their deposit varied by over 5% plus 0.005 atoms a nm² in the last 30, unless they swing. A swing's mean can depend on the time steps. The metal and each calculated compound of the film's two elements can grow, with no barrier to nucleation or to mixing, though a bare metal atom reaches a compound only through its pure solid, and one atomic layer of the earlier film can react in each cycle, or in the whole of a reactant's run by itself. Many windows rest on that depth. Si or B that nothing takes up stays adsorbed, so its dose limits itself by assumption. Bare foreign adatoms that are under 1e-20 a site name no solid, unless the face also holds islands of them, or bare carbon chains.", "crowding": "A fragment's binding weakens as in DFT's layers of it, or of one with the same two or more atoms other than H, and steeply beyond the densest, which a small cell can make too sharp for a large ligand. Any other, and NH3, is raised by the layer's spreading pressure times its van der Waals footprint, and if it's volatile by at most its binding. Any attraction in DFT's layers is left out, unless single atoms gather into islands. A gas with a calculated vapour pressure counts as volatile above 1e-4 Pa, a sharp switch that can itself start or stop the growth. Only this cycle's own layers lend their curves, so another cycle on this face may crowd the same fragment differently. A molecule that may lie on top of the layer takes almost no room, so one that evaporates slowly can pile up past a layer. A metal complex's saddle is raised as its reactants are, and any other by the mean of its two sides. There are no hydrogen bonds between unlike species, so NH3 and H2O are hindered too much. In 5678 of our rev-vdW-DF2 calculations of a fragment or a saddle in a layer of another, made after this rule was chosen, the mean rise was 0.52 eV, and 0.80 eV by this rule, whose mean error was 0.50 eV (77% of the rises' mean size). 40% of those layers were of O, CO, Cl or F, and 75% on pure metals. A full layer can jam, since a step's products need their whole size in it, which can give a false lack of growth. Growth can be very sensitive to those sizes: making one residue 7% smaller cut one cycle's a hundredfold, and giving fragments that differ only in H their own sizes, in place of one, moved some onsets by over 200 K, in several functionals alike. The model also assumes that H crowds only H, that bare metal atoms crowd only each other, that a co-reactant's own O, N, halogen, Si, B, Al or Zn species crowd only each other (but for O beside a halide or oxide precursor), and that all the rest crowd each other. In DFT's layers those groups do crowd each other. The assumption stands in for a real layer's defects and for reactions on top of it, so the groups' amounts can add up to more than a real face holds. One further run has a single group. Where a layer was calculated in two cells, and its lone fragment binds more strongly in the wider one than in the narrower, that gain is left out, as is any smaller repulsion."}, "checks_against_measurements": ["This model missed our pass mark against published processes (70% of each outcome right, and temperatures within 50 K, better than guessing their median and 75% in order). So did an earlier version, whose cases guided its changes. It ran at its own doses, on flat faces, and is fitted to no case, but wasn't built blind to any. Growth counted, self-limited or not, at any temperature that the paper tried, unless one foreign solid stayed favoured. The figures are rev-vdW-DF2's. Its new cases are too few for a pass. Of 6 processes that grew the metal, it grew it in 3, but all of those are just old cases with one more dose. In 6 that grew an oxide or a nitride, it grew no metal, but nothing else either. For 7 precursors, its temperatures of decomposition were a mean 219 K from the published ones (42% of the absolute temperature; +162 K with its sign), or 120 K (23%; +40 K) if their carbon can become graphite, against 85 K for guessing their median. Many of the published ones are only upper bounds, and one is disputed. On the old cases, which are no test of the changes, it grew the metal in 19 of the 24 that did (RPBE in 4, and rev-vdW-DF2 in 2 if every adsorbate crowds every other), and wrongly in 3 of the 11 that didn't. It was off by 78 K (16%; +58 K) in 18 lowest reported temperatures of growth, against 47 K for guessing, and by 267 K (50%; +255 K) in 8 of decomposition, or 126 K (24%; +37 K) with graphite, against 86 K. Temperatures outside 50 to 650 °C count as those ends, and without graphite 9 of the 15 precursors didn't decompose below 650 °C. Most of the processes that grew the metal burn the ligands of Ru, Rh or Ir, and none confirms the model's growth from a chloride, or of a silicide or an aluminide.", "Against the tabulated enthalpies of 26 whole reactions of 12 precursors (halides, carbonyls and RuO₄), for each molecule of precursor, the mean absolute error was 1.57 eV (47% of the mean size) in rev-vdW-DF2, 1.59 (47%) in r²SCAN+rVV10, 1.94 (57%) in optB88-vdW and 1.76 (52%) in RPBE. Every one was too far uphill in every method, so the methods' spread doesn't show this error. VASP repeated three of them in all but RPBE, and was a further 0.05 to 0.36 eV uphill (2% to 13% of the error). In rev-vdW-DF2, 93 differences between them of over 0.3 eV (5.1 on average) were 15% off, and 95% had the right sign. So rev-vdW-DF2 missed our pass mark (0.5 eV and 15%). For 3 that burn two precursors' ligands, the mean absolute error was 5.53 eV (8.9% of the mean size) in rev-vdW-DF2, 4.46 (7.1%) in r²SCAN+rVV10, 5.67 (9.1%) in optB88-vdW and 4.88 (7.8%) in RPBE. So rev-vdW-DF2 missed our pass mark (the same).", "Against 15 barriers of small molecules on Ru, Rh, Ir and NiAl, derived from measurements (three are those of functionals that match molecular beams, one of them RPBE), the mean absolute error was 0.41 eV (46% of the mean size) in rev-vdW-DF2, 0.50 (55%) in r²SCAN+rVV10, 0.35 (39%) in optB88-vdW and 0.16 (18%) in RPBE. On average rev-vdW-DF2 put the 7 from the gas 0.56 eV (77%) too low, the 5 splittings on the surface 0.29 eV (31%) too low and the 3 recombinations 0.28 eV (22%) too high. In rev-vdW-DF2, 29 differences between them of over 0.2 eV (0.87 on average) were 58% off, and 86% had the right sign. So rev-vdW-DF2 missed our pass mark (0.2 eV and 25%, with differences under 50% off and 85% right in sign). RPBE met it. Trends between faces are barely tested. No measured case had a halogen, a precursor or a large ligand, or was on Mo or a silicide.", "Against 9 binding energies of H, O and small molecules on Ru, Rh and Ir, derived from measurements, the mean absolute error was 0.33 eV (29% of the mean size) in rev-vdW-DF2, 0.49 (43%) in r²SCAN+rVV10, 0.33 (29%) in optB88-vdW and 0.29 (25%) in RPBE. In rev-vdW-DF2, all of them were too strong. RPBE's error is mostly that of NH₃ and two alkanes, which it binds too weakly or not at all. In rev-vdW-DF2, 7 differences between them of over 0.2 eV (0.61 on average) were 25% off, and 100% had the right sign. So rev-vdW-DF2 missed our pass mark (0.2 eV and 25%, with differences under 50% off and 85% right in sign). Trends between faces are barely tested. No measured case had a halogen, a precursor or a large ligand, or was on Mo or a compound."], "this_network": {"fragments": 78, "steps": {"with a saddle": 119, "with an estimated top": 1, "dropped, since a fragment of theirs falls apart by itself": 1}, "layers": 18}, "how_steps_are_given": "Each functional's list is the reaction energy and the barrier (electronic, in eV), and log10 of the rate constant per second at 200, 300 and 400 °C. All are for the bare face, and count from reactants that lie apart, so crowding changes them. A rate is the constant times each reactant's coverage, and a landing's is for one site at its dose's pressure. The bonds and the prefactor are rev-vdW-DF2's, and the prefactor goes with the electronic barrier at 300 °C. The lists of fastest steps rank only scissions, chosen transfers and desorption, and not additions or most other reverse steps, which may be faster.", "cycle": {"simulation": "rev-vdW-DF2's at 400 °C", "outcome": "etching, with solid C favoured", "route": "A closed route for one unit of film, which doesn't run at any useful rate. It's pieced together from the commonest steps in any of that simulation's cycles, with a preference for taking up a co-reactant and for ordinary by-products. On balance this route takes up no H2.", "net": {"reaction": "Nb(N(CH3)2)5(g) + 2 SiHCl3(g) → NbSi2(s) + 5 CH3NCH2(g) + 1/2 H2(g) + 6 HCl(g)", "electronic energy, and free energy at 200, 300 and 400 °C with each gas at 1 bar, in eV": {"rev-vdW-DF2": [9.37, 2.45, 1.19, -0.06], "r²SCAN+rVV10": [10.37, 3.46, 2.2, 0.95], "optB88-vdW": [10.1, 3.19, 1.93, 0.68], "RPBE": [7.42, 0.5, -0.75, -2.01]}, "agreement": "The functionals disagree on the sign at 300 °C, where they differ by up to 2.95 eV, or 194% of its mean size.", "by_other_methods": {"about": "Enthalpy at 298 K, partly from measurement. The gases and the solid's free atoms are in each method, in Gaussians, with rev-vdW-DF2's vibrations. The atoms condense by their elements' measured enthalpies of sublimation (CRC Handbook, 2000), and a compound forms from its elements in rev-vdW-DF2. It has no spin–orbit coupling, whose lowering of a heavy atom would put deposition further downhill. No rate or simulation uses it. Against the tabulated enthalpies of 12 reductions of gaseous halides and oxides by H₂, the mean absolute error was 0.46 eV (20% of the mean size) in ωB97M-V, 0.55 (23%) in ωB97M(2) and 0.35 (15%) in CCSD(T). So ωB97M-V missed our pass mark (0.5 eV and 15%). On the 26 reactions by which the slabs' methods were checked, the mean absolute error was 0.72 eV (21% of the mean size) in ωB97M-V, 0.85 (25%) in ωB97M(2) and 0.32 (9.4%) in CCSD(T). On the 3 that burn ligands, the mean absolute error was 1.68 eV (2.7% of the mean size) in ωB97M-V, 1.68 (2.7%) in ωB97M(2) and 0.32 (2.1%) in CCSD(T) (on the 1 that gave a value). No scored case had Rh or Ir.", "enthalpy_at_25_°C_eV": {"CCSD(T)": 8.04, "ωB97M-V": 7.99, "ωB97M(2)": 8.32}}}, "doses": [{"dose": "Nb(N(CH3)2)5", "sum": "3/7 NbSi2(s) + Nb(N(CH3)2)5(g) → 2/7 Nb5Si3(s) + 5 CH3NCH2(g) + 5/2 H2(g)", "steps": [{"step": "Nb(N(CH3)2)5(g) → Nb(N(CH3)2)5*", "rev-vdW-DF2": [-0.97, 0.0, 3.7, 3.6, 3.6], "r²SCAN+rVV10": [-1.0, 0.0, 3.7, 3.6, 3.6], "optB88-vdW": [-1.18, 0.0, 3.7, 3.6, 3.6], "RPBE": [0.63, 0.63, -9.2, -7.8, -6.8]}, {"step": "Nb(N(CH3)2)5* → Nb(CH3NCH2)(N(CH3)2)4* + H*", "rev-vdW-DF2": [-0.88, 0.3, 11.5, 11.8, 12.1], "r²SCAN+rVV10": [-1.14, 0.23, 12.2, 12.5, 12.7], "optB88-vdW": [-0.7, 0.35, 10.9, 11.4, 11.8], "RPBE": [0.17, 0.17, 7.7, 7.9, 8.2], "bonds_at_the_saddle": "C–H 1.52 Å", "log10_prefactor": 14.5}, {"step": "Nb(CH3NCH2)(N(CH3)2)4* → Nb(N(CH3)2)4* + CH3NCH2*", "rev-vdW-DF2": [-1.29, 0.74, 5.3, 6.7, 7.6], "r²SCAN+rVV10": [-1.33, 0.64, 6.3, 7.5, 8.3], "optB88-vdW": [-1.24, 0.76, 5.1, 6.5, 7.5], "RPBE": [-1.2, 0.85, 4.1, 5.7, 6.8], "bonds_at_the_saddle": "Nb–C 2.70 Å", "log10_prefactor": 13.1}, {"step": "Nb(N(CH3)2)4* → Nb(N(CH3)2)3* + N(CH3)2*", "rev-vdW-DF2": [-2.06, 0.31, 9.6, 10.2, 10.6], "r²SCAN+rVV10": [-2.14, 0.35, 9.2, 9.9, 10.3], "optB88-vdW": [-1.91, 0.32, 9.5, 10.1, 10.6], "RPBE": [-2.11, 0.43, 8.4, 9.2, 9.7], "bonds_at_the_saddle": "Nb–N 2.94 Å", "log10_prefactor": 12.9}, {"step": "Nb(N(CH3)2)3* → Nb(N(CH3)2)2* + N(CH3)2*", "rev-vdW-DF2": [-0.46, 2.8, 4.6, 5.8], "r²SCAN+rVV10": [-0.51, 0.99, 3.0, 4.7, 6.0], "optB88-vdW": [-0.39, 0.99, 2.9, 4.7, 6.0], "RPBE": [-0.35, 1.14, 1.4, 3.4, 4.8], "bonds_at_the_saddle": "Nb–N 3.99 Å", "log10_prefactor": 13.5}, {"step": "Nb(N(CH3)2)2* → Nb(N(CH3)2)* + N(CH3)2*", "rev-vdW-DF2": [-0.22, 0.57, 8.5, 9.5, 10.2], "r²SCAN+rVV10": [-0.26, 0.65, 7.7, 8.9, 9.7], "optB88-vdW": [-0.18, 0.57, 8.5, 9.6, 10.3], "RPBE": [-0.34, 0.39, 10.4, 11.1, 11.6], "bonds_at_the_saddle": "Nb–N 3.94 Å", "log10_prefactor": 14.6}, {"step": "Nb(N(CH3)2)* → Nb(CH3NCH2)* + H*", "rev-vdW-DF2": [0.17, 1.0, 3.6, 5.2, 6.3], "r²SCAN+rVV10": [0.16, 1.12, 2.3, 4.1, 5.4], "optB88-vdW": [0.19, 1.06, 3.0, 4.7, 5.9], "RPBE": [0.34, 1.16, 1.9, 3.8, 5.1], "bonds_at_the_saddle": "C–H 1.77 Å", "log10_prefactor": 14.0}, {"step": "Nb(CH3NCH2)* → Nb* + CH3NCH2*", "rev-vdW-DF2": [0.29, 1.19, -0.4, 1.7, 3.2], "r²SCAN+rVV10": [0.09, 1.23, -0.9, 1.3, 2.9], "optB88-vdW": [0.29, 1.19, -0.4, 1.7, 3.2], "RPBE": [0.66, 1.71, -6.0, -2.9, -0.7], "bonds_at_the_saddle": "Nb–N 2.58 Å", "log10_prefactor": 12.1}, {"step": "N(CH3)2* → CH3NCH2* + H*", "times": "3", "rev-vdW-DF2": [0.27, 1.36, 0.0, 2.3, 3.9], "r²SCAN+rVV10": [0.28, 1.52, -1.8, 0.8, 2.6], "optB88-vdW": [0.28, 1.45, -1.0, 1.4, 3.1], "RPBE": [0.38, 1.46, -1.1, 1.4, 3.1], "bonds_at_the_saddle": "C–H 1.50 Å", "log10_prefactor": 14.2}, {"step": "CH3NCH2* → CH3NCH2(g)", "times": "5", "rev-vdW-DF2": [1.84, 1.84, -0.5, 2.7, 5.0], "r²SCAN+rVV10": [1.97, 1.97, -1.9, 1.6, 4.0], "optB88-vdW": [1.84, 1.84, -0.5, 2.7, 5.0], "RPBE": [0.87, 0.87, 9.8, 11.3, 12.3], "log10_prefactor": 18.9}, {"step": "2 H* → H2*", "times": "5/2", "note": "Its top is the highest of several saddles.", "rev-vdW-DF2": [0.68, 1.35, -0.7, 1.9, 3.7], "r²SCAN+rVV10": [0.78, 1.51, -2.5, 0.4, 2.5], "optB88-vdW": [0.68, 1.31, -0.3, 2.2, 4.0], "RPBE": [0.61, 1.27, 0.1, 2.6, 4.3], "bonds_at_the_saddle": "H–H 0.77 Å", "log10_prefactor": 13.7}, {"step": "H2* → H2(g)", "times": "5/2", "rev-vdW-DF2": [0.23, 0.23, 13.0, 13.1, 13.1], "r²SCAN+rVV10": [0.3, 0.3, 12.4, 12.8, 13.1], "optB88-vdW": [0.16, 0.16, 13.0, 13.1, 13.1], "RPBE": [0.02, 0.02, 13.0, 13.1, 13.1], "log10_prefactor": 15.1}, {"step": "Nb* → Nb(s)", "reaction_energy_eV": {"rev-vdW-DF2": -0.3, "r²SCAN+rVV10": 0.05, "optB88-vdW": -0.34, "RPBE": -0.16}}, {"step": "5/7 NbSi2(s) → 1/7 Nb5Si3(s) + Si*", "times": "3/5", "reaction_energy_eV": {"rev-vdW-DF2": 0.27, "r²SCAN+rVV10": 0.28, "optB88-vdW": 0.15, "RPBE": 0.23}}, {"step": "5/3 Nb(s) + Si* → 1/3 Nb5Si3(s)", "times": "3/5", "reaction_energy_eV": {"rev-vdW-DF2": -1.65, "r²SCAN+rVV10": -1.94, "optB88-vdW": -1.52, "RPBE": -1.67}}]}, {"dose": "SiHCl3", "sum": "2/7 Nb5Si3(s) + 2 SiHCl3(g) → 10/7 NbSi2(s) + 2 HCl(g) + 4 Cl*", "steps": [{"step": "SiHCl3(g) → SiHCl3*", "times": "2", "rev-vdW-DF2": [-0.4, 0.0, 4.8, 4.8, 4.7], "r²SCAN+rVV10": [-0.4, 0.0, 4.8, 4.8, 4.8], "optB88-vdW": [-0.5, 0.0, 4.8, 4.8, 4.8], "RPBE": [0.21, 0.21, -1.0, -0.3, 0.2]}, {"step": "SiHCl3* → SiCl3* + H*", "times": "2", "rev-vdW-DF2": [-0.94, 0.14, 10.8, 11.0, 11.1], "r²SCAN+rVV10": [-0.9, 0.14, 10.7, 10.9, 11.1], "optB88-vdW": [-0.79, 0.21, 10.0, 10.3, 10.6], "RPBE": [-0.47, 0.43, 7.7, 8.4, 8.9], "bonds_at_the_saddle": "Si–H 1.55 Å", "log10_prefactor": 12.2}, {"step": "SiCl3* → SiCl2* + Cl*", "times": "2", "rev-vdW-DF2": [-0.39, 0.12, 11.2, 11.4, 11.6], "r²SCAN+rVV10": [-0.5, 0.15, 10.9, 11.1, 11.3], "optB88-vdW": [-0.38, 0.15, 10.9, 11.1, 11.3], "RPBE": [-0.44, 0.2, 10.4, 10.8, 11.0], "bonds_at_the_saddle": "Cl–Si 2.42 Å", "log10_prefactor": 12.5}, {"step": "SiCl2* → SiCl* + Cl*", "times": "2", "rev-vdW-DF2": [-0.88, 0.21, 10.2, 10.6, 10.9], "r²SCAN+rVV10": [-0.96, 0.3, 9.2, 9.8, 10.2], "optB88-vdW": [-0.76, 0.31, 9.1, 9.7, 10.1], "RPBE": [-0.69, 0.27, 9.6, 10.1, 10.4], "bonds_at_the_saddle": "Si–Cl 2.34 Å", "log10_prefactor": 12.4}, {"step": "SiCl* → Cl* + Si*", "times": "2", "rev-vdW-DF2": [-0.1, 0.69, 5.3, 6.6, 7.5], "r²SCAN+rVV10": [-0.1, 0.89, 3.1, 4.8, 5.9], "optB88-vdW": [-0.16, 0.71, 5.1, 6.4, 7.3], "RPBE": [0.0, 0.83, 3.8, 5.3, 6.4], "bonds_at_the_saddle": "Si–Cl 2.62 Å", "log10_prefactor": 12.6}, {"step": "1/7 Nb5Si3(s) + Si* → 5/7 NbSi2(s)", "times": "2", "reaction_energy_eV": {"rev-vdW-DF2": -0.27, "r²SCAN+rVV10": -0.28, "optB88-vdW": -0.15, "RPBE": -0.23}}, {"step": "Cl* + H* → HCl*", "times": "2", "rev-vdW-DF2": [1.67, 1.72, -4.6, -1.4, 0.9], "r²SCAN+rVV10": [1.86, 1.88, -6.3, -2.8, -0.3], "optB88-vdW": [1.62, 1.7, -4.4, -1.2, 1.0], "RPBE": [1.36, 1.48, -2.0, 0.8, 2.7], "bonds_at_the_saddle": "Cl–H 1.36 Å", "log10_prefactor": 13.7}, {"step": "HCl* → HCl(g)", "times": "2", "rev-vdW-DF2": [0.23, 0.23, 11.8, 12.1, 12.3], "r²SCAN+rVV10": [0.23, 0.23, 11.9, 12.1, 12.3], "optB88-vdW": [0.27, 0.27, 11.4, 11.8, 12.0], "RPBE": [-0.02, 0.0, 13.0, 13.1, 13.1], "log10_prefactor": 14.1}]}, {"dose": "H2", "sum": "2 H2(g) + 4 Cl* → 4 HCl(g)", "steps": [{"step": "H2(g) → H2*", "times": "2", "rev-vdW-DF2": [-0.23, 0.0, 5.5, 5.3, 5.2], "r²SCAN+rVV10": [-0.3, 0.0, 5.8, 5.7, 5.7], "optB88-vdW": [-0.16, 0.0, 4.9, 4.8, 4.7], "RPBE": [-0.02, 0.0, 3.3, 3.5, 3.6]}, {"step": "H2* → 2 H*", "times": "2", "note": "Its top is the highest of several saddles.", "rev-vdW-DF2": [-0.68, 0.67, 6.6, 7.8, 8.7], "r²SCAN+rVV10": [-0.78, 0.73, 6.0, 7.3, 8.3], "optB88-vdW": [-0.68, 0.63, 7.0, 8.2, 9.1], "RPBE": [-0.61, 0.65, 6.8, 8.0, 8.9], "bonds_at_the_saddle": "H–H 0.77 Å", "log10_prefactor": 13.7}, {"step": "Cl* + H* → HCl*", "times": "4", "values": "as above"}, {"step": "HCl* → HCl(g)", "times": "4", "values": "as above"}]}]}, "competing_reactions": {"fastest_steps_of_each_reactant_and_ligand": {"Nb(N(CH3)2)5*": [{"step": "Nb(N(CH3)2)5* → Nb(CH3NCH2)(N(CH3)2)4* + H*", "values": "as above"}, {"step": "Nb(N(CH3)2)5* → Nb(N(CH3)2)5(g)", "rev-vdW-DF2": [0.97, 0.97, 8.7, 10.4, 11.5], "r²SCAN+rVV10": [1.0, 1.0, 8.4, 10.1, 11.3], "optB88-vdW": [1.18, 1.18, 6.5, 8.5, 9.9], "RPBE": [-0.63, 0.0, 13.0, 13.1, 13.1], "log10_prefactor": 18.9}, {"step": "Nb(N(CH3)2)5* + H* → Nb(N(CH3)2)4* + HN(CH3)2*", "note": "Its top is the highest of several saddles.", "rev-vdW-DF2": [-1.81, 0.5, 7.2, 8.1, 8.8], "r²SCAN+rVV10": [-2.06, 0.45, 7.7, 8.6, 9.2], "optB88-vdW": [-1.61, 0.53, 6.9, 7.8, 8.5], "RPBE": [-1.13, 0.52, 7.0, 7.9, 8.6], "bonds_at_the_saddle": "Nb–N 2.19 Å, N–H 1.65 Å", "log10_prefactor": 12.5}], "SiHCl3*": [{"step": "SiHCl3* → SiHCl3(g)", "rev-vdW-DF2": [0.4, 0.4, 12.3, 12.8, 13.1], "r²SCAN+rVV10": [0.4, 0.4, 12.3, 12.8, 13.1], "optB88-vdW": [0.5, 0.5, 11.2, 11.9, 12.4], "RPBE": [-0.21, 0.0, 13.0, 13.1, 13.1], "log10_prefactor": 16.3}, {"step": "SiHCl3* → SiHCl2* + Cl*", "note": "Its top isn't a converged saddle, but is held where a learned potential's was.", "rev-vdW-DF2": [-1.12, 0.05, 11.6, 11.7, 11.7], "r²SCAN+rVV10": [-1.18, 0.03, 11.9, 11.9, 11.9], "optB88-vdW": [-0.98, 0.14, 10.7, 10.9, 11.1], "RPBE": [-0.65, 0.27, 9.3, 9.7, 10.1], "log10_prefactor": 12.1}, {"step": "SiHCl3* → SiCl3* + H*", "values": "as above"}], "H2*": [{"step": "H2* → H2(g)", "values": "as above"}, {"step": "H2* → 2 H*", "values": "as above"}], "N(CH3)2*": [{"step": "N(CH3)2* → CH3NCH2* + H*", "values": "as above"}]}, "the_precursor_alone": {"about": "One dose and purge of the precursor on the clean face at 400 °C, in rev-vdW-DF2's simulation.", "gases_given_off_less_taken_up_per_nm2": {"H2(g)": 6.3, "HCN(g)": 1.1, "Nb(N(CH3)2)5(g)": -0.53, "CH3NCH2(g)": 0.15, "HN(CH3)2(g)": 0.028, "C2H2(g)": 0.0056}, "left_on_each_nm2": {"Si*": 2.0, "N*": 1.3, "CHC*": 1.3, "C2*": 0.61}, "one_of_its_routes": "3/7 NbSi2(s) + Nb(N(CH3)2)5(g) → 2/7 Nb5Si3(s) + 5 CH3NCH2(g) + 5/2 H2(g)", "steps": [{"step": "Nb(N(CH3)2)5(g) → Nb(N(CH3)2)5*", "values": "as above"}, {"step": "Nb(N(CH3)2)5* → Nb(CH3NCH2)(N(CH3)2)4* + H*", "values": "as above"}, {"step": "Nb(CH3NCH2)(N(CH3)2)4* → Nb(N(CH3)2)4* + CH3NCH2*", "values": "as above"}, {"step": "Nb(N(CH3)2)4* → Nb(N(CH3)2)3* + N(CH3)2*", "values": "as above"}, {"step": "Nb(N(CH3)2)3* → Nb(N(CH3)2)2* + N(CH3)2*", "values": "as above"}, {"step": "Nb(N(CH3)2)2* → Nb(N(CH3)2)* + N(CH3)2*", "values": "as above"}, {"step": "Nb(N(CH3)2)* → Nb* + N(CH3)2*", "rev-vdW-DF2": [0.18, 1.05, 0.4, 2.4, 3.8], "r²SCAN+rVV10": [-0.04, 1.16, -0.7, 1.5, 3.0], "optB88-vdW": [0.2, 1.05, 0.4, 2.4, 3.8], "RPBE": [0.62, 1.29, -2.1, 0.3, 2.0], "bonds_at_the_saddle": "Nb–N 3.98 Å", "log10_prefactor": 11.7}, {"step": "N(CH3)2* → CH3NCH2* + H*", "times": "4", "values": "as above"}, {"step": "CH3NCH2* → CH3NCH2(g)", "times": "5", "values": "as above"}, {"step": "2 H* → H2*", "times": "5/2", "values": "as above"}, {"step": "H2* → H2(g)", "times": "5/2", "values": "as above"}, {"step": "Nb* → Nb(s)", "values": "as above"}, {"step": "5/7 NbSi2(s) → 1/7 Nb5Si3(s) + Si*", "times": "2", "values": "as above"}, {"step": "1/2 Nb(s) + Si* → 1/2 NbSi2(s)", "times": "2", "reaction_energy_eV": {"rev-vdW-DF2": -0.68, "r²SCAN+rVV10": -0.78, "optB88-vdW": -0.56, "RPBE": -0.66}}]}, "by_thermodynamics": {"about": "Each reactant's most favourable overall reaction by itself or with the film, whatever its rate, among the calculated solids and this network's gases, by rev-vdW-DF2's free energy at 300 °C.", "Nb(N(CH3)2)5": {"reaction": "17/4 NbSi2(s) + Nb(N(CH3)2)5(g) → 5/4 Si3N4(s) + 21/4 NbC(s) + 19/4 SiC(s) + 15 H2(g)", "electronic energy, and free energy at 200, 300 and 400 °C with each gas at 1 bar, in eV": {"rev-vdW-DF2": [-7.6, -18.1, -19.61, -21.15], "r²SCAN+rVV10": [-8.09, -18.6, -20.1, -21.64], "optB88-vdW": [-9.09, -19.6, -21.1, -22.64], "RPBE": [-3.12, -13.63, -15.13, -16.67]}, "agreement": "The functionals agree on the sign at 300 °C, where they differ by up to 5.97 eV, or 31% of its mean size."}, "SiHCl3": {"reaction": "SiHCl3(g) → 1/4 Si(s) + 3/4 SiCl4(g) + 1/2 H2(g)", "electronic energy, and free energy at 200, 300 and 400 °C with each gas at 1 bar, in eV": {"rev-vdW-DF2": [-0.01, -0.08, -0.09, -0.1], "r²SCAN+rVV10": [0.0, -0.07, -0.08, -0.09], "optB88-vdW": [0.0, -0.06, -0.07, -0.09], "RPBE": [0.08, 0.01, 0.0, -0.01]}, "agreement": "The functionals disagree on the sign at 300 °C, where they differ by up to 0.09 eV."}, "H2": "none"}, "decomposition_in_the_gas": {"method": "Single points in Gaussian bases in our DFT code, on PBE0-D3(BJ) structures, for the single steps that a search with the learned potential OrbMol-v2 found likeliest. Saddles have transition-state theory's rates, and bonds that break without one a ceiling, from rejoining at every collision. The rates are for 10 Pa of the vapour in 100 Pa of N2, and are forward ones alone, so less is lost where the products rejoin. Surfaces, chains and routes of several steps aren't counted, and can be far faster. Against 5 measured rates of silanes' and aluminium alkyls' eliminations at high pressure, the rates were off by a mean factor of 18.1 in ωB97M-V, 19.8 in PBE0-D3(BJ) and 86.0 in r²SCAN-D4. As free-energy barriers, in ωB97M-V, 8 differences between them of over 0.2 eV (0.68 on average) were 29% off, and 100% had the right sign. So ωB97M-V missed our pass mark (tenfold, with differences under 50% off and 85% right in sign). No transition metal's rate was checked, nor the slowing at low pressure. These rates aren't in the simulation.", "Nb(N(CH3)2)5": {"fastest_at_400_°C": "Nb(N(CH3)2)5 → Nb(N(CH3)2)4 + N(CH3)2", "log10 of a ceiling on the calculated channels' forward rate per second at 200, 300 and 400 °C": {"ωB97M-V": [-1.1, 2.0, 4.5], "PBE0-D3(BJ)": [0.4, 2.9, 5.1], "r²SCAN-D4": [0.0, 2.4, 4.3], "ωB97M(2)": [-1.1, 1.4, 3.3]}}, "SiHCl3": {"fastest_at_400_°C": "SiHCl3 → SiCl2 + HCl", "log10 of the calculated channels' forward rate per second at 200, 300 and 400 °C": {"ωB97M-V": [-18.0, -12.5, -8.6], "PBE0-D3(BJ)": [-16.2, -11.0, -7.4], "r²SCAN-D4": [-15.6, -10.5, -7.0], "ωB97M(2)": [-18.8, -13.1, -9.2], "CCSD(T)": [-18.4, -12.8, -8.9]}}, "H2": {"fastest_at_400_°C": "H2 → 2 H", "log10 of a ceiling on the calculated channels' forward rate per second at 200, 300 and 400 °C": {"ωB97M-V": [-39.8, -31.6, -25.8], "PBE0-D3(BJ)": [-38.0, -30.1, -24.5], "r²SCAN-D4": [-39.4, -31.3, -25.6], "ωB97M(2)": [-39.8, -31.6, -25.8], "CCSD(T)": [-40.2, -31.9, -26.1]}}}}, "simulated_growth": {"about": "Simulated every 25 °C. Growth is the metal's atoms a nm² in the last cycle, and counts from 0.15. It's unlimited, as in chemical vapour deposition, if it's over 30 or if a dose of the precursor by itself still deposits over a quarter as much after 200 to 1,900 s of it, on the shared steps, which lack any traps or routes that this cycle's add. That deposit may then still be changing, by tenfold or more. What one reactant deposits otherwise is named at about that share, and etching is a net loss of the metal. Such rates assume an endless supply of gas. Self-limited growth needn't be saturated, since the cycle may clear the residues that stop a reactant by itself. A window is where growth is self-limited, the metal's share of the deposit is within 9 at.% of the film's, the precursor doesn't go on depositing with its residues, and no foreign solid is named. One is named only if it's favoured at the end of every dose (in unlimited growth, of the precursor's), among the elements and the incomplete set of compounds, nearly all binary, that were calculated. The face also has to hold over one atom a nm² of each of its foreign elements, even if only in whole ligands, so a solid may be favoured within a window too. Of several, the one that gains most for each of its atoms is named, though another may be more stable. All four functionals put every checked deposition from a halide, a carbonyl or RuO4 too far uphill, by about half of its enthalpy's mean size, so a lack of growth, or etching, may be false even where they agree.", "doubt": "Any metal from the precursor by itself grows at this compound face's rates, though it would soon cover the face, so such growth may be false. The precursor's carbon has no sink in the model's main runs, so any that stays shuts the face, and limits the growth by assumption. A lack of deposition by the precursor alone, or a window's upper end, is therefore no sign that it's stable. In the other limit, if its carbon can also become graphite with no barrier, which may be too easy, the precursor alone first goes on depositing at 475 °C in rev-vdW-DF2. Only bare C atoms and chains become graphite, so any other fragments can jam the face, and delay that by over 100 K. Up to 400 °C the film is etched as NbCl4 in only some functionals (350 to 400 °C in rev-vdW-DF2; 325 to 400 °C in optB88-vdW), so that may be their error. Near or below the simulated amounts of Cl*, NH*, N* and Si*, DFT's layers rebuild the face or react, so their saturation is unsure, and a real face may go on reacting.", "rev-vdW-DF2": {"outcomes": {"50 to 100 °C": "no growth of NbSi2, with solid Si3N4 favoured", "125 to 200 °C": "no growth of NbSi2, with solid C favoured", "225 to 250 °C": "no growth of NbSi2, with solid Si3N4 favoured", "275 to 325 °C": "no growth of NbSi2, with solid C favoured", "350 to 425 °C": "etching, with solid C favoured", "450 °C": "etching, with solid NbC favoured", "475 to 500 °C": "etching, with solid NbC favoured; a dose converts or removes nearly all of the main solid within reach, so the amounts may depend on that assumed depth; the precursor by itself deposits more if its residues can form NbC", "525 to 625 °C": "etching, with solid C favoured; a dose converts or removes nearly all of the main solid within reach, so the amounts may depend on that assumed depth; the precursor by itself deposits more if its residues can form NbC", "650 °C": "etching; a dose converts or removes nearly all of the main solid within reach, so the amounts may depend on that assumed depth; the precursor by itself deposits more if its residues can form NbC"}, "°C": [100, 150, 200, 250, 300, 350, 400], "Nb in a cycle": [0, 0, 0, -0.013, -0.0098, -0.17, -0.79], "Si in a cycle": [0, 0, -0.0066, -0.026, -0.02, -0.34, -1.6], "Nb from the precursor alone, with no sink for its carbon": [0.013, 0, 0, 0, 0.0066, 0.01, 0.029], "Nb from the precursor alone, if its residues can form solids, and its carbon graphite, with no barrier": [0.014, 0, 0.0096, 0, 0, 0.019, 0.055], "where_the_film_loses_almost_only_Si,_which_can't_last": "175 °C", "C left in broken ligands by its first dose": [11, 12, 11, 8.0, 5.1, 4.0, 3.8], "at_325_°C_where_the_cycles_give_no_growth": {"left_on_each_nm2": {"Cl*": 3.8, "N*": 1.9, "CHC*": 1.5, "Si*": 0.13}, "most_limiting_step": "Cl* + H* → HCl*, in the dose and purge of H2. Its barrier on the bare face is 1.72 eV. Made ten times faster both ways, it raises the growth a few cycles later from -0.05 to 0.1, the most of 33 tried that pile up no residue. Over the last 20 of 200 more cycles the mean growth is 0.1 with that haste, and -0.05 without."}}, "r²SCAN+rVV10": {"outcomes": {"50 to 325 °C": "no growth of NbSi2, with solid Si3N4 favoured", "350 to 375 °C": "self-limited growth, with solid Si3N4 favoured", "400 °C": "unlimited growth, with solid C favoured", "425 °C": "unlimited growth, with solid C favoured; the precursor by itself deposits more if its residues can form NbC", "450 °C": "no growth of NbSi2, with solid C favoured; the precursor by itself deposits more if its residues can form NbC", "475 to 500 °C": "etching, with solid NbC favoured; the precursor by itself deposits more if its residues can form NbC", "525 to 550 °C": "etching, with solid NbC favoured", "575 °C": "etching, with solid NbC favoured; a dose converts or removes nearly all of the main solid within reach, so the amounts may depend on that assumed depth", "600 to 650 °C": "etching, with solid C favoured; a dose converts or removes nearly all of the main solid within reach, so the amounts may depend on that assumed depth; the precursor by itself deposits more if its residues can form NbC"}, "°C": [100, 150, 200, 250, 300, 350, 400], "Nb in a cycle": [0, 0, 0, 0, 0, 0.2, 0.3], "Si in a cycle": [0, 0, 0, -0.0088, 0, 0.38, 0.55], "Nb from the precursor alone, with no sink for its carbon": [0, 0.017, 0, 0, 0.018, 0.02, 0.087], "the same if its residues can form solids": [0, 0.018, 0, 0, 0, 0.025, 0.15], "Nb from the precursor alone, if its residues can form solids, and its carbon graphite, with no barrier": [0, 0.018, 0, 0.012, 0.029, 0.095, 0.21], "still_changing_in_the_last_cycle": "150 °C", "C left in broken ligands by its first dose": [12, 13, 13, 13, 9.3, 4.9], "at_325_°C_where_the_cycles_give_no_growth": {"left_on_each_nm2": {"Cl*": 4.8, "N*": 4.5, "NH*": 0.26, "H*": 0.25}, "most_limiting_step": "Cl* + H* → HCl*, in the dose and purge of H2. Its barrier on the bare face is 1.88 eV. Made ten times faster both ways, it raises the growth a few cycles later from 0.09 to 0.2, the most of 38 tried that pile up no residue. Over the last 20 of 200 more cycles the mean growth is 0.19 with that haste, and 0.09 without."}}, "optB88-vdW": {"outcomes": {"50 to 100 °C": "no growth of NbSi2, with solid Si3N4 favoured", "125 to 275 °C": "no growth of NbSi2, with solid C favoured", "300 to 375 °C": "etching, with solid C favoured", "400 to 425 °C": "etching, with solid NbC favoured; a dose converts or removes nearly all of the main solid within reach, so the amounts may depend on that assumed depth; the precursor by itself deposits more if its residues can form NbC", "450 to 600 °C": "etching, with solid C favoured; a dose converts or removes nearly all of the main solid within reach, so the amounts may depend on that assumed depth; the precursor by itself deposits more if its residues can form NbC", "625 to 650 °C": "etching; a dose converts or removes nearly all of the main solid within reach, so the amounts may depend on that assumed depth; the precursor by itself deposits more if its residues can form NbC"}, "°C": [100, 150, 200, 250, 300, 350, 400], "Nb in a cycle": [0, 0, -0.0078, -0.043, -0.16, -0.73, -2.5], "Si in a cycle": [0.02, 0.019, -0.018, -0.085, -0.32, -1.4, -4.9], "Nb from the precursor alone, with no sink for its carbon": [0.014, 0, 0, 0, 0.013, 0.03, 0.11], "the same if its residues can form solids": [0.015, 0, 0, 0, 0.0064, 0.073, 0.19], "Nb from the precursor alone, if its residues can form solids, and its carbon graphite, with no barrier": [0.015, 0, 0.019, 0.0079, 0.02, 0.088, 0.21], "still_changing_in_the_last_cycle": "150 °C", "where_the_film_loses_almost_only_Si,_which_can't_last": "175 °C", "C left in broken ligands by its first dose": [12, 13, 12, 13, 8.8, 4.7, 3.9], "at_275_°C_where_the_cycles_give_no_growth": {"left_on_each_nm2": {"Cl*": 4.9, "N*": 2.4, "CHC*": 1.8, "NbCl3*": 0.28}}}, "RPBE": {"outcomes": {"50 to 650 °C": "no growth of NbSi2"}, "°C": [100, 150, 200, 250, 300, 350, 400], "Nb in a cycle": [0, 0, 0, 0, 0, 0, 0], "Si in a cycle": [0, 0, 0, 0, 0.0065, 0.0057, 0], "Nb from the precursor alone, with no sink for its carbon": [0, 0, 0, 0, 0, 0, 0], "Nb from the precursor alone, if its residues can form solids, and its carbon graphite, with no barrier": [0, 0, 0, 0, 0, 0, 0], "still_changing_in_the_last_cycle": "350 to 375 and 550 to 650 °C", "where_the_film_loses_almost_only_Si,_which_can't_last": "450 to 525 °C", "C left in broken ligands by its first dose": [0, 0, 0, 0, 0, 0, 0], "at_400_°C_where_the_cycles_give_no_growth": {"left_on_each_nm2": {"Si*": 2.0}}}, "rev-vdW-DF2, if every adsorbate crowds every other": {"50 to 125 °C": "no growth of NbSi2, with solid Si3N4 favoured", "150 to 200 °C": "no growth of NbSi2, with solid C favoured", "225 to 250 °C": "no growth of NbSi2, with solid Si3N4 favoured", "275 to 425 °C": "no growth of NbSi2", "450 to 525 °C": "etching", "550 to 650 °C": "etching; a dose converts or removes nearly all of the main solid within reach, so the amounts may depend on that assumed depth"}, "rev-vdW-DF2, if a metal atom can join or leave the film with one halogen, as at a kink": {"50 to 100 °C": "no growth of NbSi2, with solid Si3N4 favoured", "125 to 200 °C": "no growth of NbSi2, with solid C favoured", "225 to 250 °C": "no growth of NbSi2, with solid Si3N4 favoured", "275 to 325 °C": "no growth of NbSi2, with solid C favoured", "350 to 425 °C": "etching, with solid C favoured", "450 °C": "etching, with solid NbC favoured", "475 to 500 °C": "etching, with solid NbC favoured; a dose converts or removes nearly all of the main solid within reach, so the amounts may depend on that assumed depth; the precursor by itself deposits more if its residues can form NbC", "525 to 625 °C": "etching, with solid C favoured; a dose converts or removes nearly all of the main solid within reach, so the amounts may depend on that assumed depth; the precursor by itself deposits more if its residues can form NbC", "650 °C": "etching; a dose converts or removes nearly all of the main solid within reach, so the amounts may depend on that assumed depth; the precursor by itself deposits more if its residues can form NbC"}}, "one_simulated_cycle": {"about": "Cycle 21 of rev-vdW-DF2's simulation at 400 °C, on each nm². Only the largest amounts are given.", "doses": [{"dose": "Nb(N(CH3)2)5", "gases_given_off_less_taken_up": {"H2(g)": 2.2, "HCN(g)": 0.59, "Nb(N(CH3)2)5(g)": -0.2, "CH3NCH2(g)": 0.16, "HCl(g)": 0.027, "C2H2(g)": 0.011}, "left_after_its_purge": {"CHC*": 2.0, "Si*": 1.7, "C2*": 0.78, "Cl*": 0.41, "N*": 0.3}, "change_in_solids": {"NbSi2(s)": -0.1, "Nb5Si3(s)": 0.055}}, {"dose": "SiHCl3", "gases_given_off_less_taken_up": {"SiCl2(g)": 20, "SiHCl3(g)": -18, "HCl(g)": 6.6, "H2(g)": 5.9, "NbCl4(g)": 0.83, "HCN(g)": 0.21, "NbCl5(g)": 0.17}, "left_after_its_purge": {"Cl*": 4.7, "CHC*": 1.8, "C2*": 0.9, "N*": 0.097, "SiCl*": 0.054, "Si*": 0.05}, "change_in_solids": {"NbSi2(s)": 0.46, "Nb5Si3(s)": -0.26, "Nb3Si2(s)": -0.068}}, {"dose": "H2", "gases_given_off_less_taken_up": {"HCl(g)": 4.4, "H2(g)": -3.0, "C2H4(g)": 0.34, "HCN(g)": 0.073, "C2H2(g)": 0.059, "CH4(g)": 0.017}, "left_after_its_purge": {"Si*": 1.7, "CHC*": 1.6, "C2*": 0.58, "Cl*": 0.43, "CH*": 0.11}, "change_in_solids": {"NbSi2(s)": -1.1, "Nb5Si3(s)": 0.2, "Nb3Si2(s)": 0.058}}]}, "simulated_window_up_to_400_°C": {"rev-vdW-DF2": "none", "r²SCAN+rVV10": "none", "optB88-vdW": "none", "RPBE": "none", "agreement": "No functional has one.", "rev-vdW-DF2, if every adsorbate crowds every other": "none", "rev-vdW-DF2, if a metal atom can join or leave the film with one halogen, as at a kink": "none", "self-limited growth, without the window's other conditions": {"rev-vdW-DF2": "none", "r²SCAN+rVV10": "350 to 375 °C", "optB88-vdW": "none", "RPBE": "none"}}}